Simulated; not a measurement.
{"material": "amorphous Al₇₂B₂₈ oxynitride with 36% N", "family": "silicate glasses and oxynitrides", "design": {"base": "Al", "second": "B", "second_percent": 28, "third": null, "third_percent": 0, "fourth": null, "fourth_percent": 0, "nitrogen": 36}, "nominal_atomic_percent": {"Al": 31.7, "B": 12.33, "N": 20.15, "O": 35.82}, "method": "One cell of this glass, which learned potentials quenched from the melt and DFT then relaxed. One cell's values scatter about the glass's. Springs kept the hot anions from pairing. So fast a quench leaves more disorder than a real glass has, and the composition may really crystallise or unmix. VASP then calculated the cells in r²SCAN+rVV10 at one k-point, without spin. A cell counts as relaxed if no force is over 0.15 eV/Å. A learned potential proposes how the ions follow a strain or a field, and directions in which it slides are pinned. That can leave one cell's modulus a fifth too high. The moduli are Voigt's averages, an upper bound. Neighbours are counted within 1.32 times the cation's usual distance to its three nearest anions, and their means are over the cations. The mean bond length averages each kind of bond's median. The formation energy is from the elements' crystals and molecules, whose runs had their own cutoff and k-meshes, with no correction. The electrons' responses are plain r²SCAN's. The spectrum is of independent electrons on a finer mesh, with the empty bands raised by HSE06's shift. Tauc's line is fitted where α is 30,000 to 200,000 per cm, and no gap is given where it ends well below the cells' lowest transitions. The index is at 633 nm, from ε∞ in a finite field, with that spectrum's dispersion.", "check_against_measurements": {"summary": "Against measurements on dense films and bulk glasses of oxides and oxynitrides, this method's mean error, and its root-mean-square error in a change, were: density 1% low and 5% (45 cases); Young's modulus 18% low and 21% (29 cases); index 1% high and 3% (34 cases); dielectric constant κ 3% low and 37% (76 cases); Tauc gap 13% low and 23% (31 cases, and 1 with no value). Over amorphous materials of all sorts, they were 1% high and 2% for 50 bond lengths, and 1% high and 13% for 53 coordination numbers. No formation energy or thermal conductivity was compared.", "properties": {"density": {"bar": "met", "least_change_taken_as_resolved": "12%"}, "Young's modulus": {"bar": "missed, with an error in a change of 21% (23% among films), against a bar of 11% and 64% for predicting no change", "least_change_taken_as_resolved": "26%"}, "refractive index": {"bar": "missed, with an error in a change of 4.1% among films, against a bar of 3.5% and 19% for predicting no change", "least_change_taken_as_resolved": "7%"}, "dielectric constant κ": {"bar": "missed, with an error in a change of 37% (45% among films), against a bar of 15% and 90% for predicting no change", "least_change_taken_as_resolved": "57%"}, "Tauc gap": {"bar": "missed, with an error in a change of 23%, against a bar of 9% and 39% for predicting no change", "least_change_taken_as_resolved": "26%"}, "mean bond length": {"bar": "missed, with an error in a change of 2.7% among films, against a bar of 2% and 22% for predicting no change", "least_change_taken_as_resolved": "4%"}, "mean coordination number": {"bar": "missed, with an error in a change of 13% (15% among films), against a bar of 10% and 69% for predicting no change", "least_change_taken_as_resolved": "17%"}}}, "caution": "Some of these results are doubtful; see the notes after them.", "atoms_in_the_cell": {"Al": 32, "B": 13, "N": 21, "O": 36}, "density_g_per_cm3": 2.784, "youngs_modulus_gpa": 156.271, "mean_coordination": 3.889, "mean_bond_length_angstrom": 1.741, "formation_energy_ev_per_atom": -2.303, "static_dielectric_constant": 7.188, "refractive_index": 1.772, "tauc_gap_ev": 5.012, "bulk_modulus_gpa": 119.312, "shear_modulus_gpa": 60.962, "electronic_dielectric_constant": 3.071, "hse06_gap_between_levels_at_gamma_ev": 3.98, "failures": [], "structure_from_the_learned_potential": {"cubic_cell_side_angstrom": 10.385, "positions_angstrom": {"Al": [[10.184, 4.412, 4.958], [9.931, 1.179, 5.05], [1.522, 7.128, 9.722], [1.729, 8.487, 3.586], [8.733, 8.051, 8.805], [0.221, 5.843, 1.771], [9.977, 3.172, 2.458], [3.769, 7.439, 7.525], [0.706, 4.094, 9.709], [7.763, 6.86, 1.272], [7.183, 1.991, 6.496], [2.823, 4.848, 5.904], [9.165, 2.252, 8.193], [6.399, 5.021, 5.207], [1.815, 10.36, 5.969], [4.38, 4.233, 3.052], [1.832, 0.539, 1.784], [7.051, 3.513, 1.652], [4.383, 2.707, 5.592], [3.771, 9.894, 8.562], [4.313, 7.185, 4.437], [6.72, 9.212, 0.743], [5.07, 1.236, 2.342], [8.366, 6.676, 5.974], [10.062, 8.799, 1.057], [6.56, 9.697, 8.126], [10.246, 5.299, 7.493], [8.137, 0.605, 2.422], [2.189, 2.276, 3.783], [1.355, 9.539, 8.996], [3.609, 3.109, 8.735], [5.259, 9.893, 5.682]], "B": [[9.956, 8.694, 5.259], [3.866, 5.035, 0.597], [2.959, 6.794, 1.724], [6.286, 6.918, 7.606], [5.103, 5.268, 8.825], [8.474, 5.381, 3.243], [1.897, 1.588, 9.875], [8.84, 0.185, 9.888], [3.484, 0.247, 4.208], [6.162, 8.854, 3.193], [6.782, 3.466, 9.028], [6.583, 6.28, 3.165], [5.065, 0.91, 9.911]], "N": [[2.726, 8.256, 8.85], [1.935, 2.809, 9.415], [1.678, 6.688, 1.126], [8.61, 10.055, 0.849], [0.058, 8.435, 9.643], [7.491, 5.256, 2.105], [4.344, 0.973, 5.141], [5.169, 6.599, 8.394], [7.703, 6.009, 4.257], [5.314, 5.671, 3.778], [9.885, 5.031, 3.25], [6.343, 10.203, 2.439], [3.483, 6.543, 5.958], [5.579, 9.956, 9.705], [4.128, 4.62, 9.654], [6.599, 7.69, 2.413], [2.754, 9.496, 4.684], [1.979, 0.345, 10.345], [3.296, 0.893, 2.892], [3.258, 3.668, 4.411], [5.504, 8.629, 4.432]], "O": [[3.045, 7.344, 3.027], [9.03, 4.965, 6.125], [7.055, 8.055, 7.747], [7.542, 7.743, 10.19], [4.667, 9.126, 7.209], [4.36, 1.396, 8.758], [6.981, 3.477, 10.327], [1.075, 4.787, 6.15], [0.012, 4.253, 0.911], [9.857, 3.805, 8.46], [0.104, 9.873, 5.861], [5.671, 2.953, 2.696], [0.371, 7.899, 4.474], [9.269, 6.783, 7.682], [6.176, 3.242, 5.661], [1.073, 5.63, 8.878], [4.091, 6.363, 1.06], [0.989, 9.401, 2.179], [9.034, 0.345, 3.835], [1.065, 2.087, 2.345], [3.622, 3.532, 7.0], [1.394, 1.511, 5.191], [2.158, 0.103, 7.684], [9.616, 1.249, 9.542], [7.371, 2.466, 8.229], [8.725, 8.328, 5.604], [9.463, 7.205, 1.577], [8.963, 1.788, 6.487], [9.943, 2.829, 4.286], [8.255, 9.896, 8.784], [6.552, 0.359, 6.657], [6.059, 4.354, 8.315], [3.446, 4.186, 1.582], [4.982, 1.61, 0.636], [6.7, 6.157, 6.541], [8.37, 2.396, 2.075]]}}, "structure_relaxed_by_dft": {"cubic_cell_side_angstrom": 10.378, "positions_angstrom": {"Al": [[10.179, 4.397, 4.963], [9.925, 1.179, 5.055], [1.52, 7.126, 9.71], [1.708, 8.473, 3.576], [8.726, 8.054, 8.788], [0.214, 5.843, 1.773], [9.969, 3.17, 2.451], [3.771, 7.437, 7.529], [0.702, 4.094, 9.703], [7.752, 6.85, 1.253], [7.189, 1.995, 6.493], [2.825, 4.833, 5.91], [9.163, 2.254, 8.197], [6.394, 5.026, 5.201], [1.814, 10.353, 5.965], [4.381, 4.225, 3.052], [1.836, 0.535, 1.777], [7.046, 3.511, 1.648], [4.383, 2.692, 5.585], [3.767, 9.892, 8.56], [4.302, 7.174, 4.435], [6.724, 9.195, 0.759], [5.064, 1.248, 2.338], [8.361, 6.67, 5.978], [10.049, 8.79, 1.058], [6.554, 9.69, 8.114], [10.235, 5.293, 7.489], [8.122, 0.606, 2.427], [2.175, 2.274, 3.778], [1.35, 9.537, 8.988], [3.613, 3.092, 8.724], [5.271, 9.883, 5.683]], "B": [[9.932, 8.694, 5.261], [3.857, 5.032, 0.588], [2.95, 6.788, 1.721], [6.287, 6.911, 7.611], [5.098, 5.268, 8.824], [8.477, 5.395, 3.248], [1.889, 1.587, 9.851], [8.84, 0.185, 9.885], [3.482, 0.241, 4.202], [6.155, 8.848, 3.191], [6.788, 3.47, 9.024], [6.578, 6.271, 3.152], [5.077, 0.902, 9.909]], "N": [[2.723, 8.253, 8.845], [1.922, 2.807, 9.381], [1.672, 6.684, 1.125], [8.597, 10.051, 0.85], [0.056, 8.433, 9.64], [7.479, 5.261, 2.108], [4.345, 0.962, 5.138], [5.173, 6.606, 8.414], [7.705, 6.02, 4.258], [5.308, 5.666, 3.77], [9.878, 5.027, 3.254], [6.334, 10.21, 2.436], [3.494, 6.524, 5.968], [5.589, 9.943, 9.712], [4.122, 4.61, 9.64], [6.599, 7.7, 2.394], [2.73, 9.495, 4.663], [1.997, 0.345, 10.33], [3.294, 0.901, 2.886], [3.254, 3.662, 4.41], [5.495, 8.618, 4.425]], "O": [[3.033, 7.333, 3.032], [9.022, 4.954, 6.126], [7.057, 8.05, 7.742], [7.547, 7.738, 10.175], [4.678, 9.119, 7.214], [4.36, 1.381, 8.748], [7.011, 3.496, 10.319], [1.076, 4.775, 6.155], [0.011, 4.253, 0.914], [9.831, 3.816, 8.468], [0.098, 9.873, 5.86], [5.675, 2.959, 2.697], [0.352, 7.891, 4.473], [9.266, 6.78, 7.678], [6.179, 3.242, 5.652], [1.069, 5.631, 8.869], [4.085, 6.361, 1.053], [0.98, 9.396, 2.171], [9.009, 0.346, 3.847], [1.055, 2.08, 2.334], [3.631, 3.519, 6.993], [1.39, 1.511, 5.191], [2.159, 0.1, 7.677], [9.627, 1.247, 9.539], [7.367, 2.453, 8.231], [8.7, 8.331, 5.614], [9.447, 7.198, 1.577], [8.969, 1.799, 6.488], [9.943, 2.821, 4.275], [8.254, 9.895, 8.774], [6.553, 0.367, 6.654], [6.059, 4.355, 8.311], [3.445, 4.185, 1.583], [4.999, 1.623, 0.631], [6.696, 6.146, 6.544], [8.364, 2.396, 2.074]]}}, "notes_on_the_results": {"known_limit": "Over the 6 cells of amorphous Al₇₂B₂₈ oxynitride with 36% N, 6 of the 74 B atoms have only two neighbours. The learned potential's fast quench often leaves such atoms, so boron's coordination here, and the properties that depend on it, needn't be a real glass's."}, "run_times": ["melt and quench on the learned potential PET-MAD-S 1.6 (with VASP's single points, to correct its pressure), 6 runs (100 to 102 atoms): 5,581 to 6,605 s each on 4 vCPUs (AMD EPYC).", "r²SCAN+rVV10 relaxation in VASP, 6 runs (100 to 102 atoms): 200 to 619 s each on 16 vCPUs (AMD EPYC).", "r²SCAN response to a field in VASP, 4 runs (100 to 102 atoms): 495 to 832 s each on 16 vCPUs (AMD EPYC).", "r²SCAN+rVV10 force constants in VASP, 4 runs (100 to 102 atoms): 361 to 624 s each on 16 vCPUs (AMD EPYC).", "r²SCAN+rVV10 elastic constants in VASP, 6 runs (100 to 102 atoms): 476 to 807 s each on 16 vCPUs (AMD EPYC).", "HSE06 levels in VASP, 4 runs (100 to 102 atoms): 80 to 130 s each on 16 vCPUs (AMD EPYC).", "r²SCAN optical spectrum in VASP, 4 runs (100 to 102 atoms): 255 to 586 s each on 16 vCPUs (AMD EPYC)."]}